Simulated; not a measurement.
{"formula": "LaY(AsO4)2", "space_group": "I-4", "property": "lattice thermal conductivity", "of": {"temperature_K": 600}, "method": {"name": "the phonons' Boltzmann equation with three-phonon, four-phonon and isotope scattering, and wave-like tunnelling between branches, on forces from r²SCAN", "program": "The DFT code, phono3py 4.13 and FourPhonon 1.3, with our own scripts for the force constants", "known_error": "In our test of r²SCAN near 300 K on 44 crystals that are bonded in three dimensions, it lay typically 13% above single crystals' measured values and 50% above polycrystals', and one in ten was off by a factor of 2."}, "notes": ["La and Y are ordered here on sites with like surroundings, over which a real sample may mix them at random. The conductivity is the ordered model's. Scattering by disorder is left out, so the disordered alloy's may be several times lower, above all where it mixes unlike masses.", "The conductivity is a mean over directions, for the perfect lattice as it is at 0 K, whether or not that survives to this temperature.", "The force constants were fitted to the forces in 118 randomly displaced supercells, with Born charges found by perturbation theory with r²SCAN.", "The strongest bonds set the cubic forces' share, which says little of a loosely held atom.", "The carriers' medians are weighted by the heat that each mode carries, and that of the free path needn't be the product of the other two. These medians follow whichever modes still carry the heat, so more scattering can raise them.", "Branches are counted from the lowest at each wavevector.", "The phonons' mesh has 810 wavevectors, and a listed mode's share of the heat is that of all its equivalent wavevectors together. The modes nearest Γ also stand for the longer waves that the mesh misses, so their shares, and those of the lowest frequencies, depend on the mesh.", "Tunnelling between branches is in the conductivity, and is left out of the shares of the heat and of the medians.", "An element's sites are numbered in the order in which the structure lists them.", "Wavevectors q are in the reciprocal axes of the conventional cell.", "The remaining notes are on the crystal's structure and ground state.", "The gap in r²SCAN is typically 20 to 30% too narrow, by our tests."], "values": {"conductivity_W_per_m_K": 3.2, "conductivity_by_axis_W_per_m_K": {"a": 3.6, "b": 3.6, "c": 2.4}, "isotopically_pure_conductivity_W_per_m_K": 3.2, "conductivity_in_100_nm_grains_W_per_m_K": 2.7, "conductivity_by_axis_within_one_100_nm_grain_W_per_m_K": {"a": 3.0, "b": 3.0, "c": 2.1}, "frequency_below_which_heat_is_carried_in_100_nm_grains_cm-1": {"50%": 85, "90%": 253}, "percent_of_heat_by_the_lowest_three_branches_in_100_nm_grains": 69, "lattice_thermal_diffusivity_mm2_per_s": 1.1, "isochoric_heat_capacity_MJ_per_m3_K": 3.02, "heat_carriers": {"median_free_path_nm": 12, "median_speed_km_per_s": 3.1, "median_lifetime_ps": 3.2, "percent_of_heat_capacity_that_carries_half_the_heat": 1.1}, "frequency_below_which_heat_is_carried_cm-1": {"50%": 76, "90%": 228}, "percent_of_heat_by_frequency_cm-1": {"0 to 50": 28, "50 to 100": 40, "100 to 150": 15, "150 to 200": 6, "200 to 250": 3, "250 to 300": 2, "300 to 350": 1, "350 to 400": 2, "over 400": 4}, "percent_of_heat_by_branch": {"1": 24, "2": 24, "3": 26, "4": 3, "5": 2, "6": 3, "7 to 36": 17}, "modes_that_carry_the_most_heat": [{"branch": 3, "at": "q = (1/9, 0, 0)", "equivalent_wavevectors": 4, "frequency_cm-1": 48, "speed_km_per_s": 6.6, "lifetime_ps": 12, "percent_of_heat": 5.2}, {"branch": 3, "at": "q = (1/9, 0, 1/5)", "equivalent_wavevectors": 8, "frequency_cm-1": 58, "speed_km_per_s": 6.1, "lifetime_ps": 7.0, "percent_of_heat": 4.2}, {"branch": 2, "at": "q = (1/9, 0, 0)", "equivalent_wavevectors": 4, "frequency_cm-1": 27, "speed_km_per_s": 4.5, "lifetime_ps": 18, "percent_of_heat": 3.8}, {"branch": 2, "at": "q = (1/9, 0, 1/5)", "equivalent_wavevectors": 8, "frequency_cm-1": 34, "speed_km_per_s": 3.9, "lifetime_ps": 9.9, "percent_of_heat": 2.3}, {"branch": 1, "at": "q = (1/9, 0, 1/5)", "equivalent_wavevectors": 8, "frequency_cm-1": 29, "speed_km_per_s": 3.1, "lifetime_ps": 14, "percent_of_heat": 2.1}, {"branch": 3, "at": "q = (1/9, 1/9, 1/5)", "equivalent_wavevectors": 8, "frequency_cm-1": 76, "speed_km_per_s": 6.0, "lifetime_ps": 3.9, "percent_of_heat": 2.0}, {"branch": 1, "at": "q = (1/9, 1/9, 0)", "equivalent_wavevectors": 4, "frequency_cm-1": 32, "speed_km_per_s": 3.9, "lifetime_ps": 16, "percent_of_heat": 1.9}, {"branch": 3, "at": "q = (0, 0, 1/5)", "equivalent_wavevectors": 2, "frequency_cm-1": 34, "speed_km_per_s": 5.8, "lifetime_ps": 15, "percent_of_heat": 1.8}], "heat_capacity_weighted_anharmonic_linewidth_percent_of_frequency": 2.8, "cubic_forces_at_classical_thermal_displacements_percent_of_harmonic": 20, "four_phonon_percent_of_heat_carrying_phonons_scattering": 7, "tunnelling_percent_of_conductivity": 14}, "structure": {"cell": {"a": 5.094, "c": 11.561}, "sites": [["La", "2a", 0, 0, 0], ["Y", "2c", 0, 0.5, 0.25], ["As", "2b", 0, 0, 0.5], ["As", "2d", 0, 0.5, 0.75], ["O", "8g", 0.129, 0.2477, 0.4199], ["O", "8g", 0.147, 0.7465, 0.8245]], "relaxed_in": "r²SCAN", "starting_structure": "a calculated one from the Alexandria database"}, "ground_state": {"method": "r²SCAN", "program": "dft", "energy_above_hull_meV_per_atom": 24, "magnetic_order": "none"}, "notes_on_the_results": {"notes": ["The conductivity would be 7% higher without four-phonon scattering, and unchanged in the relaxation-time approximation.", "Our own correction for the longest sound waves, which phono3py's mesh samples poorly, gives 11% of the conductivity.", "The grains' walls are taken to scatter every phonon. The conductivity in grains includes 0.46 W/(m K) of tunnelling, which was calculated again with the walls' scattering added to the modes' widths. The values by axis within one grain include tunnelling.", "Tunnelling isn't calculated again for the mean values without four-phonon scattering and with one isotope of each element, but is held at 0.46 W/(m K).", "By the fitted force constants, the lowest optical mode at Γ is 125 cm⁻¹, moving the atoms mostly perpendicular to c, with 50% of its kinetic energy on La, 26% on O (18% on O1) and 14% on Y; and the lowest mode of the waves that double the cell, at the zone-boundary point q = (0, 0, 1), is 81 cm⁻¹, moving the atoms mostly perpendicular to c, with 45% of its kinetic energy on La, 21% on Y, 19% on As and 15% on O. A mode can be low because its atoms are heavy, so these shares needn't show which atom is held most loosely.", "A separate calculation of its harmonic spectrum, by frozen waves, found no imaginary mode at its own wavevectors."]}, "run_times": {"this_property": ["Drawing of randomly displaced supercells: 2 s on 4 vCPUs (AMD EPYC).", "r²SCAN single point, 44 runs: from 7 s (36 atoms, 18 k-points) to 14 s (60 atoms, 12 k-points) on 16 vCPUs (AMD EPYC), summing to 7.1 min.", "r²SCAN single point, 78 runs: from 10 s (48 atoms, 4 k-points) to 21 s (48 atoms, 2×2×2 k-mesh) on 4 vCPUs (AMD EPYC), summing to 20 min.", "r²SCAN DFPT permittivity and Born charges with their ground state (12 atoms, 75 k-points, further k-points of its own for the field's response): 9 s on 16 vCPUs (AMD EPYC).", "phono3py and FourPhonon, phonon Boltzmann transport with three-phonon scattering and randomly sampled four-phonon processes, after a fit of force constants to given forces (12 atoms, 810 three-phonon q-points): 3.5 min on 16 vCPUs (AMD EPYC).", "Together these used 4.2 vCPU-hours."]}}